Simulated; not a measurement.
{"property": "adsorption energy", "adsorbate": "ZnEt2", "adsorbate_name": "diethylzinc", "adsorbate_formula": "C4H10Zn", "surface": "bare ZrN(100)", "series": ["Adsorption of ZnEt2 on the bare (100) faces of cubic nitrides and carbides, changing the compound"], "definition": "The energy of the slab with one adsorbate, less those of the relaxed clean slab and the free adsorbate, so that a negative one means binding. It has no zero-point, thermal or spin–orbit term.", "method": "Plane-wave PAW DFT, with a dipole correction and Gaussian smearing of 0.2 eV, extrapolated to none. r²SCAN+rVV10 relaxed the slabs at a cutoff of 570 eV with a shifted 2×2 mesh, and their energies are single points with a Γ-centred 3×3 mesh. rev-vdW-DF2 and vdW-DF2 each relaxed the lowest structure and its references again, with no search of its own (so a looser form may be lower in it) and with the slab scaled to its own lattice, at 510 eV (570 for vdW-DF2). The free adsorbate is in a box, at Γ with 0.01 eV of smearing, relaxed from a conformer that the learned potential OrbMol chose. The DFT code's cutoffs are the middle of a smooth edge, and its single points have its search for lower electronic states. The slab's runs have no spin.", "slab": "The slab was cut from the bulk crystal, with 4 atomic layers. The lowest 2 are held at the bulk's places. Its cell has 52 Zr and 52 N, and one adsorbate on one side, which is 0.73 per nm².", "search": "The learned potential PET-MAD with D3 and another learned potential proposed poses from 240 starts and 48 further moves. DFT took a few steps in 10 trials, and went on to relax 4. The search was for the whole molecule, and didn't look for its reactions, whose products may lie much lower. Starts were put in contact, so a barrier may lie between the gas and a structure here.", "known_errors": "Against 5 measured energies of small molecules on RuO₂, IrO₂ and TiN, r²SCAN+rVV10 failed our check. It missed them by 0.47 eV on average (41% of their mean), mostly binding too strongly. The other methods' errors in the energies were 31% in rev-vdW-DF2, 17% in vdW-DF2 and 36% in RPBE. None of those adsorbates had Zn. Against the RPA on its own structures, on Cu, Ru, Mo and TiN, r²SCAN+rVV10 bound molecules more strongly by 0.42 eV on average (44%, in 38 cases), and atoms and radicals by 0.45 eV (12%, in 17). rev-vdW-DF2 did so by 21% and 13%. In 70 random cases, two searches that were at least as thorough as this one differed by over 0.05 eV in five (by up to 1.2 eV, or about 50%), and in a sixth only one of them found a minimum with the molecule whole. So a lower structure is missed in a few per cent or more. In 25 cases, 1.3 to 2 times the area moved the energy by 0.02 eV on average (1%), and 0.19 at most. On ten metallic faces two more held layers moved CO's and O's energies by 0.06 eV on average (2%), and by 0.13 at most.", "adsorption_energy_eV": {"r²SCAN+rVV10": -1.72, "rev-vdW-DF2": -1.31, "vdW-DF2": -0.85}, "agreement": "The 3 functionals agree on the sign. They span 0.87 eV, or 51% of r²SCAN+rVV10's value.", "log10_of_the_desorption_rate_per_s": {"about": "Only an estimate, which takes the binding energy for the barrier. Its prefactor of 1e16 per second is assumed, and could be off by two or three powers of ten. Each 0.1 eV of error in the energy is about another, and r²SCAN+rVV10 mostly binds too strongly, so the true rate is probably higher, and may lie outside the range. A reaction may come first.", "150 °C": {"r²SCAN+rVV10": -4, "range_over_the_functionals": [-4, 6]}, "300 °C": {"r²SCAN+rVV10": 1, "range_over_the_functionals": [1, 9]}}, "in_r²SCAN+rVV10": {"geometry": {"about": "A bond here is a distance within 0.4 Å of the sum of two covalent radii, or 0.3 Å with H.", "binding": "Its Zn is bonded to 1 N of the surface; 2 of its H are each bonded to 1 Zr of the surface; 2 of its C are each bonded to 1 Zr of the surface.", "bonds_to_the_surface": {"adsorbate Zn (which had bonds to 2 C) to surface N (which had bonds to 5 Zr)": {"ang": [2.02], "bond_index_ICOBI": [0.15]}, "adsorbate H (which had bonds to 1 C) to surface Zr (which had 5 N among its neighbours)": {"ang": [2.34, 2.34], "bond_index_ICOBI": [0.05, 0.05]}, "adsorbate C (which had bonds to 1 C, 2 H and 1 Zn) to surface Zr (which had 5 N among its neighbours)": {"ang": [2.86, 2.86], "bond_index_ICOBI": [0.17, 0.17]}}, "height_of_its_lowest_Zn_over_the_outermost_N_and_Zr_ang": 2.0, "its_most_changed_bonds_free_and_adsorbed_ang": {"Zn–C": [[1.93, 2.024], [1.93, 2.024]], "C–H": [[1.096, 1.11], [1.096, 1.109], [1.094, 1.096], [1.092, 1.094]]}, "angles_free_and_adsorbed_deg": {"at its bonded Zn": [[179.8], [131.4]]}, "largest_move_in_the_slab_but_for_H_ang": {"N": 0.1}, "shortest_distance_to_its_periodic_images_ang": 5.41}, "parts_of_the_energy_eV": {"straining_the_slab": 0.18, "straining_the_adsorbate": 0.69, "between_its_periodic_images_without_the_slab": 0.0, "joining_the_two_in_those_shapes": -2.59}, "rVV10's_term_within_the_whole_eV": -0.52, "bader_charges_e": {"net_on_the_adsorbate's_atoms": -0.36, "at_its_closest_bonds_before_and_after": {"adsorbate Zn (which had bonds to 2 C)": [0.78, 0.66], "surface N (which had bonds to 5 Zr)": [-1.93, -1.91], "adsorbate H (which had bonds to 1 C)": [-0.03, -0.1], "adsorbate C (which had bonds to 1 C, 2 H and 1 Zn)": [-0.31, -0.35]}}, "dipole_of_the_free_adsorbate_debye": 0.04, "work_function_clean_and_covered_eV": [2.29, 2.56], "d_band_centre_of_the_clean_site_from_the_fermi_level_eV": {"Zr": 1.4}, "other_relaxed_structures": [{"binding": "Its Zn is bonded to 1 N and 1 Zr of the surface; 1 of its C is bonded to 1 Zr of the surface; 1 of its H is bonded to 1 Zr of the surface.", "closest_bonds": ["adsorbate Zn (which had bonds to 2 C) to surface Zr (which had 5 N among its neighbours), 2.87 Å", "adsorbate Zn (which had bonds to 2 C) to surface N (which had bonds to 5 Zr), 2.06 Å"], "energy_from_the_same_zero_eV": -1.62}], "structure": {"about": "In Å, from the slab's nearest atom, with z along the outward normal.", "cell_ang": [[11.67, 0.0, 0.0], [0.0, 11.67, 0.0], [0.0, 0.0, 31.0]], "adsorbate": ["Zn 0.00 0.00 2.02", "C -0.91 -2.34 3.59", "C 0.33 -1.82 2.86", "H -0.70 -3.22 4.20", "H -1.32 -1.58 4.26", "H -1.71 -2.60 2.89", "H 0.78 -2.67 2.31", "H 1.12 -1.58 3.58", "C 0.92 2.33 3.59", "C -0.32 1.81 2.86", "H 1.71 2.60 2.89", "H 0.70 3.22 4.20", "H 1.32 1.57 4.26", "H -1.12 1.58 3.58", "H -0.78 2.67 2.31"], "nearest_atoms_of_the_slab": ["N 0.00 0.00 0.00", "Zr 0.45 -2.26 0.04", "Zr -0.45 2.26 0.04", "N 1.80 2.70 0.07", "N -1.81 -2.70 0.07", "N 0.90 -4.49 0.10", "N -0.90 4.48 0.10", "N 2.71 -1.79 0.08", "N -2.71 1.79 0.08", "Zr -2.31 -0.46 -0.04", "Zr 2.31 0.46 -0.04", "Zr 3.14 -4.04 -0.04", "Zr -3.15 4.04 -0.04", "Zr -1.35 -4.94 -0.04", "Zr 1.35 4.94 -0.04", "Zr 4.04 3.15 -0.05", "Zr -4.04 -3.15 -0.05"]}}, "as_the_other_functionals_relaxed_it": {"rev-vdW-DF2": {"lattice_longer_by_percent": 0.0, "bond_from_its_Zn_to_N_ang": 2.06}, "vdW-DF2": {"lattice_longer_by_percent": 2.4, "binding": "Its Zn is bonded to 1 N of the surface.", "bond_from_its_Zn_to_N_ang": 2.21}}, "orbital_levels_from_the_vacuum_eV": {"about": "An empty level within 1.2 eV of the vacuum is left out.", "r²SCAN+rVV10": {"free_adsorbate": {"highest_filled": -5.64}}}, "runs_below": "They are those on the slab with its adsorbate, and any that ran out of memory. The references' had like inputs, and are left out with their warnings. The first steps were stopped after six on purpose, which the DFT code can call a failure.", "run_times": ["run in the DFT code that needed more memory: 34 s on 8 vCPUs (AMD EPYC).", "relaxations with a learned potential, and not DFT (119 atoms): 16 s on one shared H100.", "search for poses with the learned potential PET-MAD-S 1.6.0 and D3 (119 atoms): 1,371 s on 16 vCPUs (AMD EPYC).", "r²SCAN+rVV10 first steps from several poses in the DFT code, 3 runs (119 atoms): 1,369 to 4,055 s each on 8 vCPUs (Intel Xeon).", "r²SCAN+rVV10 relaxation, 4 runs (119 atoms): 167 to 865 s each on 8 vCPUs (AMD EPYC, Intel Xeon).", "r²SCAN+rVV10 single point, 2 runs (119 atoms): 334 to 829 s each on 16 vCPUs (AMD EPYC).", "rev-vdW-DF2 relaxation (119 atoms): 757 s on 8 vCPUs (Intel Xeon).", "rev-vdW-DF2 single point (119 atoms): 114 s on 16 vCPUs (Intel Xeon).", "vdW-DF2 relaxation (119 atoms): 435 s on 8 vCPUs (AMD EPYC).", "vdW-DF2 single point (119 atoms): 127 s on 16 vCPUs (AMD EPYC)."]}